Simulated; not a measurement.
{"formula": "SrAg2GeSe4", "space_group": "I222", "property": "spin–orbit splittings at the band edges", "method": {"name": "r²SCAN with spin–orbit coupling", "program": "dft", "known_error": "In our tests on 11 semiconductors with no atom heavier than tellurium, r²SCAN's split-off energies were typically 5% under the measured ones (in Carrier and Wei, arXiv:cond-mat/0403409), while its gaps are usually too narrow, and its spin splittings have had only one test against measurement (Sakano et al., arXiv:1205.3005)."}, "notes": ["The bands, and so the gap, were made self-consistent with spin–orbit coupling, with no atom moved.", "Coordinates of k are in the reciprocal axes of the conventional cell.", "The remaining notes are on the crystal's structure and ground state.", "r²SCAN+rVV10 puts Cu's and Ag's filled d levels too high, so such a compound's gap is typically 0.6 to 1.1 eV too narrow, and can close."], "caution": "Some of these results are doubtful; see the notes after them.", "values": {"r²SCAN_gap_without_the_coupling_eV": 0.27, "r²SCAN_gap_with_the_coupling_eV": 0.27, "valence_top_at": "zone-boundary point k = (0, 0, 1)", "conduction_bottom_at": "zone-boundary point k = (0, 0, 1)", "valence_spin_splitting_meV": 0, "valence_spin_splitting_coefficient_α_eV_Å": 0.09, "conduction_spin_splitting_meV": 0, "conduction_spin_splitting_coefficient_α_eV_Å": 0.07}, "structure": {"cell": {"a": 7.098, "b": 7.181, "c": 7.883}, "sites": [["Ag", "4i", 0, 0, 0.3111], ["Sr", "2b", 0.5, 0, 0], ["Ge", "2d", 0, 0.5, 0], ["Se", "8k", 0.1927, 0.3061, 0.1685]], "relaxed_in": "r²SCAN+rVV10", "starting_structure": "a calculated one, made by putting other elements into a structure from the Materials Project or the Crystallography Open Database and relaxing it with the learned potential PET-OMat"}, "ground_state": {"method": "r²SCAN+rVV10", "program": "dft", "energy_above_hull_meV_per_atom": 0, "magnetic_order": "none"}, "notes_on_the_results": {"notes": ["r²SCAN's gap with the coupling, 0.27 eV, is well under HSE06's with spin–orbit coupling, 0.73, which can make the spin splittings many times too large.", "Without the coupling, neither edge is a threefold level that lies clear of the other bands, so no split-off energy is given.", "Spins at the valence edge: the band's two branches lie within 1 meV of each other. Near the zone-boundary point k = (0, 0, 1) they part by 2αk, with a linear coefficient α of 0.09 eV Å along [0 0 1] and next to nothing across it. The spins keep mostly to one axis, along [0 0 1]. Their component along it makes up 95% of their squared length, with each direction of k weighted by its splitting squared. Rashba's pattern makes up 0% of the spins' squared length, with the same weights.", "Spins at the conduction edge: the band's two branches lie within 1 meV of each other. Near the zone-boundary point k = (0, 0, 1) they part by 2αk, with a linear coefficient α of 0.07 eV Å along [0 0 1] and under 0.05 across it. The spins point towards the point or away from it, in a radial pattern, one way where k lies along [1 0 0] and the other way where it lies across that. Their component along any one axis makes up at most 55% of their squared length, with each direction of k weighted by its splitting squared. Rashba's pattern makes up 0% of the spins' squared length, with the same weights."]}, "run_times": {"this_property": ["r²SCAN single point, 2 runs (8 atoms): 7 s (4×4×4 k-mesh) and 15 s (192 k-points) on 4 vCPUs (AMD EPYC).", "r²SCAN single point with band energies, 2 runs (8 atoms, 108 k-points): 13 s (bands at 4 k-points) and 31 s (bands at 102 k-points) on 4 vCPUs (AMD EPYC).", "r²SCAN+SOC single point with band energies (8 atoms, 72 k-points, with a search for the band edges over many further k-points): 31 s on 16 vCPUs (AMD EPYC).", "Together these used 13 vCPU-minutes."]}}